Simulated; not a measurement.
{"material": "amorphous Al₉₀Si₁₀ oxide", "family": "amorphous high-κ oxides", "design": {"base": "Al", "second": "Si", "second_percent": 10, "third": null, "third_percent": 0, "fourth": null, "fourth_percent": 0, "nitrogen": 0}, "nominal_atomic_percent": {"Al": 35.29, "O": 60.78, "Si": 3.92}, "method": "One cell of this glass, which learned potentials quenched from the melt and DFT then relaxed. One cell's values scatter about the glass's. Springs kept the hot anions from pairing. So fast a quench leaves more disorder than a real glass has, and the composition may really crystallise or unmix. VASP then calculated the cells in r²SCAN+rVV10 at one k-point, without spin. A learned potential proposes how the ions follow a strain or a field, and directions in which it slides are pinned. That can leave one cell's modulus a fifth too high. The moduli are Voigt's averages, an upper bound. Neighbours are counted within 1.32 times the cation's usual distance to its three nearest anions, and their means are over the cations. The mean bond length averages each kind of bond's median. The formation energy is from the elements' crystals and molecules, with no correction. The electrons' responses are plain r²SCAN's. The spectrum is of independent electrons on a finer mesh, with the empty bands raised by HSE06's shift. Tauc's line is fitted where α is 30,000 to 200,000 per cm, and no gap is given where it ends well below the cells' lowest transitions. The index is at 633 nm, from ε∞ in a finite field, with that spectrum's dispersion.", "check_against_measurements": {"summary": "Against measurements on dense films and bulk glasses of oxides and oxynitrides, this method's mean error, and its root-mean-square error in a change, were: density 1% low and 5% (45 cases); Young's modulus 18% low and 21% (29 cases); index 1% high and 3% (34 cases); dielectric constant κ 3% low and 37% (76 cases); Tauc gap 13% low and 23% (31 cases, and 1 with no value). Over amorphous materials of all sorts, they were 1% high and 2% for 50 bond lengths, and 1% high and 13% for 53 coordination numbers. No formation energy or thermal conductivity was compared.", "properties": {"density": {"bar": "met", "least_change_taken_as_resolved": "12%"}, "Young's modulus": {"bar": "missed, with an error in a change of 21% (23% among films), against a bar of 11% and 64% for predicting no change", "least_change_taken_as_resolved": "26%"}, "refractive index": {"bar": "missed, with an error in a change of 4.1% among films, against a bar of 3.5% and 19% for predicting no change", "least_change_taken_as_resolved": "7%"}, "dielectric constant κ": {"bar": "missed, with an error in a change of 37% (45% among films), against a bar of 15% and 90% for predicting no change", "least_change_taken_as_resolved": "57%"}, "Tauc gap": {"bar": "missed, with an error in a change of 23%, against a bar of 9% and 39% for predicting no change", "least_change_taken_as_resolved": "26%"}, "mean bond length": {"bar": "missed, with an error in a change of 2.7% among films, against a bar of 2% and 22% for predicting no change", "least_change_taken_as_resolved": "4%"}, "mean coordination number": {"bar": "missed, with an error in a change of 13% (15% among films), against a bar of 10% and 69% for predicting no change", "least_change_taken_as_resolved": "17%"}}}, "atoms_in_the_cell": {"Al": 36, "O": 62, "Si": 4}, "density_g_per_cm3": 3.037, "youngs_modulus_gpa": 155.667, "mean_coordination": 4.5, "mean_bond_length_angstrom": 1.799, "formation_energy_ev_per_atom": -3.182, "static_dielectric_constant": 7.142, "refractive_index": 1.648, "tauc_gap_ev": 5.736, "bulk_modulus_gpa": 122.228, "shear_modulus_gpa": 60.442, "electronic_dielectric_constant": 2.678, "hse06_gap_between_levels_at_gamma_ev": 5.582, "failures": [], "structure_from_the_learned_potential": {"cubic_cell_side_angstrom": 10.434, "positions_angstrom": {"Al": [[8.79, 2.717, 7.943], [5.098, 4.783, 2.392], [5.919, 3.096, 9.154], [1.38, 10.06, 4.537], [6.727, 3.015, 4.119], [1.228, 7.603, 6.553], [6.741, 5.628, 5.407], [0.654, 3.983, 3.601], [2.29, 10.149, 7.648], [5.221, 8.009, 3.465], [5.141, 1.852, 1.562], [2.167, 1.894, 3.087], [4.934, 3.041, 6.148], [1.344, 8.197, 9.783], [9.221, 6.57, 8.564], [1.037, 3.444, 8.973], [7.322, 0.761, 10.035], [4.607, 0.433, 4.201], [8.476, 5.295, 2.901], [5.164, 9.101, 8.797], [0.091, 5.795, 0.668], [1.984, 2.772, 6.249], [0.455, 6.994, 3.682], [2.936, 5.245, 4.947], [9.949, 4.739, 6.67], [5.963, 6.239, 8.551], [2.185, 7.917, 1.924], [6.248, 9.929, 1.514], [7.26, 5.689, 0.273], [3.698, 1.675, 8.861], [8.254, 8.487, 3.369], [2.543, 3.641, 0.866], [4.272, 6.697, 0.642], [10.241, 0.529, 9.473], [8.107, 9.784, 7.606], [5.868, 8.238, 6.109]], "O": [[9.311, 9.554, 2.574], [2.718, 6.611, 6.078], [10.355, 0.562, 5.186], [1.786, 9.302, 6.202], [1.049, 9.07, 1.018], [3.387, 3.805, 5.909], [2.45, 1.458, 7.325], [4.007, 7.747, 2.225], [8.433, 0.926, 6.866], [6.381, 3.944, 5.841], [6.696, 8.586, 2.546], [0.066, 6.369, 7.233], [6.275, 4.721, 9.543], [4.898, 2.563, 7.823], [5.722, 6.952, 4.74], [1.103, 3.936, 7.256], [1.42, 2.752, 4.591], [8.774, 5.328, 1.109], [7.45, 2.249, 9.035], [3.823, 4.92, 0.994], [2.493, 2.689, 9.689], [10.389, 7.789, 5.254], [1.371, 3.355, 2.183], [9.051, 4.57, 8.236], [4.273, 5.656, 8.042], [1.068, 0.5, 2.858], [9.078, 6.93, 3.245], [5.319, 1.907, 4.843], [3.433, 2.276, 1.871], [7.653, 6.745, 9.374], [7.042, 1.057, 1.287], [8.002, 1.816, 4.33], [10.14, 0.854, 0.703], [2.895, 0.681, 4.358], [9.434, 4.088, 3.555], [10.259, 2.137, 8.772], [7.883, 8.458, 5.143], [5.985, 6.059, 1.435], [4.96, 0.26, 2.447], [5.123, 7.462, 9.649], [8.619, 10.274, 9.227], [1.038, 4.555, 10.326], [9.362, 3.038, 6.215], [6.423, 9.41, 7.478], [5.12, 9.296, 4.752], [1.196, 5.458, 4.447], [10.345, 7.07, 9.862], [4.037, 5.16, 3.682], [2.135, 7.633, 8.189], [1.609, 8.421, 3.576], [6.54, 6.659, 6.94], [6.101, 9.839, 10.163], [6.961, 4.911, 3.688], [5.877, 3.169, 2.468], [8.599, 5.868, 5.729], [5.017, 2.022, 10.208], [0.963, 6.482, 2.037], [8.925, 8.183, 7.434], [1.001, 9.812, 8.876], [3.76, 10.287, 8.722], [4.404, 8.211, 7.24], [2.657, 7.411, 0.243]], "Si": [[0.109, 10.206, 1.789], [8.942, 7.472, 5.942], [3.475, 6.913, 7.522], [9.101, 1.526, 5.455]]}}, "structure_relaxed_by_dft": {"cubic_cell_side_angstrom": 10.431, "positions_angstrom": {"Al": [[8.786, 2.726, 7.947], [5.095, 4.782, 2.387], [5.915, 3.096, 9.154], [1.384, 10.057, 4.536], [6.721, 3.023, 4.116], [1.23, 7.6, 6.544], [6.74, 5.628, 5.406], [0.646, 3.98, 3.594], [2.297, 10.14, 7.647], [5.209, 8.007, 3.472], [5.136, 1.848, 1.561], [2.164, 1.896, 3.088], [4.933, 3.039, 6.149], [1.344, 8.197, 9.781], [9.221, 6.566, 8.561], [1.037, 3.442, 8.972], [7.334, 0.762, 10.041], [4.605, 0.434, 4.202], [8.466, 5.295, 2.901], [5.168, 9.099, 8.794], [0.091, 5.793, 0.667], [1.984, 2.769, 6.247], [0.451, 6.995, 3.683], [2.933, 5.244, 4.943], [9.945, 4.738, 6.657], [5.97, 6.239, 8.544], [2.185, 7.914, 1.924], [6.246, 9.923, 1.518], [7.262, 5.695, 0.272], [3.699, 1.671, 8.863], [8.246, 8.486, 3.372], [2.541, 3.635, 0.866], [4.268, 6.693, 0.636], [10.244, 0.533, 9.468], [8.111, 9.782, 7.603], [5.88, 8.241, 6.104]], "O": [[9.307, 9.544, 2.571], [2.718, 6.607, 6.072], [10.353, 0.558, 5.182], [1.785, 9.3, 6.198], [1.051, 9.072, 1.018], [3.385, 3.804, 5.907], [2.454, 1.455, 7.321], [4.002, 7.744, 2.226], [8.439, 0.925, 6.867], [6.378, 3.945, 5.84], [6.686, 8.583, 2.557], [0.06, 6.372, 7.219], [6.281, 4.721, 9.539], [4.899, 2.558, 7.822], [5.721, 6.95, 4.742], [1.099, 3.932, 7.254], [1.418, 2.755, 4.589], [8.775, 5.333, 1.111], [7.446, 2.246, 9.034], [3.817, 4.916, 0.992], [2.49, 2.68, 9.69], [10.385, 7.792, 5.251], [1.363, 3.351, 2.176], [9.05, 4.573, 8.233], [4.284, 5.646, 8.028], [1.068, 0.503, 2.86], [9.069, 6.928, 3.257], [5.317, 1.91, 4.84], [3.429, 2.273, 1.875], [7.653, 6.745, 9.368], [7.037, 1.057, 1.293], [7.991, 1.813, 4.329], [10.127, 0.858, 0.701], [2.894, 0.682, 4.363], [9.423, 4.086, 3.552], [10.256, 2.139, 8.769], [7.876, 8.458, 5.151], [5.978, 6.056, 1.426], [4.956, 0.257, 2.449], [5.115, 7.458, 9.638], [8.623, 10.274, 9.222], [1.041, 4.554, 10.323], [9.355, 3.038, 6.214], [6.428, 9.406, 7.478], [5.122, 9.298, 4.759], [1.189, 5.456, 4.448], [10.348, 7.066, 9.857], [4.036, 5.156, 3.679], [2.137, 7.633, 8.186], [1.605, 8.422, 3.573], [6.554, 6.662, 6.939], [6.109, 9.833, 10.161], [6.952, 4.914, 3.687], [5.869, 3.166, 2.467], [8.596, 5.858, 5.726], [5.013, 2.022, 10.208], [0.957, 6.484, 2.039], [8.93, 8.185, 7.44], [1.008, 9.81, 8.876], [3.766, 10.281, 8.72], [4.412, 8.205, 7.233], [2.653, 7.407, 0.244]], "Si": [[0.107, 10.208, 1.79], [8.941, 7.464, 5.947], [3.478, 6.908, 7.518], [9.097, 1.527, 5.45]]}}, "run_times": ["melt and quench on the learned potential PET-MAD-S 1.6 (with VASP's single points, to correct its pressure), 6 runs (102 atoms): 6,666 to 7,179 s each on 4 vCPUs (AMD EPYC).", "r²SCAN+rVV10 relaxation in VASP, 6 runs (102 atoms): 213 to 382 s each on 16 vCPUs (AMD EPYC).", "r²SCAN response to a field in VASP, 4 runs (102 atoms): 544 to 896 s each on 16 vCPUs (AMD EPYC).", "r²SCAN+rVV10 force constants in VASP, 4 runs (102 atoms): 248 to 626 s each on 16 vCPUs (AMD EPYC, Intel Xeon).", "r²SCAN+rVV10 elastic constants in VASP, 6 runs (102 atoms): 516 to 923 s each on 16 vCPUs (AMD EPYC, Intel Xeon).", "HSE06 levels in VASP, 4 runs (102 atoms): 75 to 307 s each on 16 vCPUs (AMD EPYC, Intel Xeon).", "r²SCAN optical spectrum in VASP, 4 runs (102 atoms): 238 to 751 s each on 16 vCPUs (AMD EPYC, Intel Xeon)."]}